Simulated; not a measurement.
{"formula": "Y3Se", "space_group": "R-3m", "property": "a calculation that gave no result", "of": {"calculation": "magnetocrystalline anisotropy", "settings": {"functional": "r2SCAN", "self-consistent": false}}, "method": {"name": "magnetocrystalline anisotropy, for the crystal as relaxed in r²SCAN+rVV10", "program": "dft"}, "notes": ["The remaining notes are on the crystal's structure and ground state.", "r²SCAN+rVV10 can give a metal moments that are too large, or that the real one lacks, and can choose the wrong order."], "structure": {"cell": {"a": 3.793, "c": 28.628}, "sites": [["Y", "3a", 0, 0, 0], ["Y", "6c", 0, 0, 0.2317], ["Se", "3b", 0, 0, 0.5]], "relaxed_in": "r²SCAN+rVV10", "starting_structure": "a calculated one from the Alexandria database"}, "ground_state": {"method": "r²SCAN+rVV10", "program": "dft", "energy_above_hull_meV_per_atom": 42, "magnetic_order": "antiferromagnetic"}, "notes_on_the_results": {"notes": ["The anisotropy is not settled, since the spins' response to spin–orbit coupling could not be solved."]}, "run_times": {"this_calculation": ["r²SCAN single point with force-theorem magnetic anisotropy, stopped by an error (8 atoms, 196 k-points, spin-polarised): 23 s on 16 vCPUs (AMD EPYC)."]}}